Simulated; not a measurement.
{"formula": "W2RhPt2", "space_group": "C2/m", "property": "plasma frequency and Fermi velocity", "method": {"name": "r²SCAN", "program": "The DFT code and BoltzTraP2 26.3.1", "known_error": "In our tests on 28 metals, its plasma frequencies missed the measured ones by 13% in the median and were mostly too high, most of all in the magnets Fe and FeSn, at 1.7 and 2.6 times the measured."}, "notes": ["BoltzTraP2 interpolated the bands from 1909 irreducible k-points. The sums over the Fermi surface are at 300 K, without spin–orbit coupling. The plasma frequency is Drude's, unscreened. All electrons are taken to have one mean free path λ, which isn't calculated. Correlations that make electrons heavier are left out."], "values": {"plasma_frequency_eV": 5.44, "rms_fermi_velocity_1e5_m_per_s": 4.95, "resistivity_times_mean_free_path_1e-16_ohm_m2": 8.93, "lowest_plasma_frequency_eV": 3.89, "highest_plasma_frequency_eV": 6.76, "resistivity_times_mean_free_path_along_best_axis_1e-16_ohm_m2": 5.79, "resistivity_times_mean_free_path_along_worst_axis_1e-16_ohm_m2": 16.7}, "structure": {"cell": {"a": 9.184, "b": 2.728, "c": 6.825, "beta": 118.52}, "sites": [["W", "4i", 0.1995, 0, 0.7972], ["Rh", "2a", 0, 0, 0], ["Pt", "4i", 0.4039, 0, 0.6073]], "relaxed_in": "r²SCAN", "starting_structure": "a calculated one from the Alexandria database"}, "ground_state": {"method": "r²SCAN", "program": "dft", "energy_above_hull_meV_per_atom": 100, "magnetic_order": "none"}, "notes_on_the_results": {"notes": ["The plasma frequency is 6.76 eV along b, 5.30 at 2° from the normal to the ab plane and 3.89 at 2° from a, with a root mean square of 5.44. On their own k-mesh, these sums have 0.69 states per eV and atom at the Fermi level.", "The resistivity times λ is 5.79 × 10⁻¹⁶ Ω m² along b, 9.68 at 2° from the normal to the ab plane and 16.7 at 2° from a, with a harmonic mean of 8.93."]}, "run_times": {"this_property": ["r²SCAN single point with band energies, 3 runs (5 atoms, 675 k-points): from 18 s (bands at 264 k-points) to 21 s (bands at 320 k-points) on 4 vCPUs (AMD EPYC), summing to 58 s.", "r²SCAN single point with band energies, 3 runs (5 atoms, 675 k-points): from 8 s (bands at 765 k-points) to 12 s (bands at 955 k-points) on 16 vCPUs (AMD EPYC), summing to 28 s.", "BoltzTraP2, band interpolation and Boltzmann transport, 3 runs (5 atoms, 7 bands): from 7 s (264 irreducible k-points) to 24 s (1,909 irreducible k-points) on 4 vCPUs, summing to 43 s.", "Together these used 14 vCPU-minutes."]}}